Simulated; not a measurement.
{"formula": "Fe2As", "space_group": "P4/nmm", "property": "relaxed structure and ground state", "method": {"name": "OFR2", "program": "VASP 6.6.1", "in_general": "The crystal is relaxed with density functional theory in VASP, a plane-wave PAW code, using OFR2, a meta-GGA functional that takes the density's Laplacian in place of the orbitals' kinetic energy, with spin. DFT starts from a learned potential's guess (PET-MAD or PET-OMat) where that lies near the starting structure, and from the starting structure too where the guess goes far. A few collinear magnetic orders are tried wherever a moment survives, and the relaxation keeps the starting symmetry unless such an order lowers it. All this is at 0 K, for perfectly ordered crystals, without zero-point energy, spin–orbit coupling, a Hubbard U or long-range dispersion forces. VASP gives the energies, forces and stresses, and our own optimiser moves the atoms and the cell, with the stress corrected for the finite cutoff. In our tests 14 of 17 magnets with up to four atoms gave a result, for 4 to 38 core-hours each, and most larger ones hadn't after three hours on 16 CPUs. Its stress missed its energy's slope by enough to move the volumes of elemental H, Mn and Fe by 4 to 5%, and its forces on Zr were noisy by up to 0.08 eV/Å. Two elements that it doesn't take here converged in it to energies that seem too low by over 0.1 eV per atom, and a compound could do the same.", "caveats": ["In our tests this functional took one or more elements, which it isn't run on, to energies that seem too low by over 0.1 eV per atom. A compound could do the same."]}, "structure": {"origin_choice": 2, "cell": {"a": 3.751, "c": 5.573}, "sites": [["Fe", "2a", 0.75, 0.25, 0], ["Fe", "2c", 0.25, 0.25, 0.2952], ["As", "2c", 0.25, 0.25, 0.7275]], "relaxed_in": "OFR2", "starting_structure": "a measured one from the Crystallography Open Database", "before_relaxation": {"space_group": "P4/nmm", "origin_choice": 2, "cell": {"a": 3.627, "c": 5.973}, "sites": [["Fe", "2a", 0.75, 0.25, 0], ["Fe", "2c", 0.25, 0.25, 0.33], ["As", "2c", 0.25, 0.25, 0.735]]}}, "values": {"volume_Å3_per_atom": 13.07, "density_g_per_cm3": 7.9, "formation_energy_eV_per_atom": -0.041, "band_gap_eV": 0.0, "magnetic_order": "antiferromagnetic", "net_spin_moment_μB_per_formula_unit": 0.0, "largest_atomic_spin_moment_μB": 2.59}, "measured": ["Measured at an unlisted temperature: a = 3.627 Å and c = 5.973 Å (Arkiv foer Kemi, Mineralogi och Geologi, B 12, 1, 1935; COD 1011298). Cells that old were often given in kX units, and so may be 0.2% too short. The relaxed volume is 0.2% smaller. In the measured cell, the relaxed fractional coordinates put every atom within 0.21 Å of its measured place. One Fe atom's 4 nearest Fe in the measured crystal lie at a mean of 2.68 Å, and in the relaxed one the same atoms lie at a mean of 2.49 Å. Either the calculation or the measurement may be at fault, since published coordinates are often much less sure than the cell."], "notes_on_the_results": {"notes": ["Relaxed Fe₂As: space group P4/nmm, 6 atoms in the primitive cell, 13.07 Å³ per atom, 7.90 g/cm³", "Neighbours: Fe1 has 4 As at 2.41 Å and 8 Fe (4 at 2.49 and 4 at 2.65 Å) [FeAs₄ tetrahedron, angles 102 to 113°]. Fe2 has 5 As (1 at 2.41 and 4 at 2.66 Å) and 4 Fe at 2.49 Å [1 more As at 3.16 Å]. As has 9 Fe (5 at 2.41 and 4 at 2.66 Å).", "DFT ends in this structure both from the starting structure and from a learned potential's guess.", "Formation energy: −0.041 eV per atom, from ferromagnetic bcc Fe (space group Im-3m) and grey As (space group R-3m).", "Magnetism: antiferromagnetic, with no net moment. Spins are parallel out to 2.65 Å, and opposed in all of the Fe2–Fe2 pairs at 3.50 Å and in none of the Fe1–Fe1 pairs at 3.75 Å. The spins form (001) layers 1.6 to 2.3 Å apart, three up and three down. The moments within atomic spheres, whose radii are about 0.4 of each atom's shortest bond and so grow with it, are Fe1 ±1.77, Fe2 ±2.59 μB.", "This is the lowest state found from 20 collinear starts. On the structure relaxed from parallel spins, rougher runs with fewer k-points give the states these energies in meV per Fe, by the share of pairs that are opposed: this order (none of Fe1–Fe2 at 2.48 Å, all of Fe2–Fe2 at 3.55 Å and all of Fe1–Fe2 at 4.42 Å), −8.5; parallel, 0; 1/4 of Fe1–Fe2 at 2.48 Å, half of Fe2–Fe2 at 3.55 Å and 3/4 of Fe1–Fe2 at 4.42 Å, +37. With each relaxed and with the full k-points, this state lies 11.8 meV per Fe below parallel spins. The list leaves out further states, from +54 up.", "Band gap (OFR2): none, so it is a metal. The density of states at the Fermi level, averaged over about 0.1 eV, is 0.71 per eV per atom."]}, "run_times": {"this_calculation": ["VASP, OFR2 single point, 16 runs (light settings): from 96 s (6 atoms, 294 k-points) to 72 min (6 atoms, 256 k-points, spin-polarised) on 4 vCPUs (AMD EPYC), summing to 3.3 h.", "VASP, OFR2 single point, 9 runs (spin-polarised): from 4.2 min to 20 min (both of those: 12 atoms, 144 k-points, light settings) on 16 vCPUs, summing to 84 min.", "The learned potential PET-OMat, finite-difference Hessian to precondition DFT's relaxation, 10 runs: from 7 s (6 atoms) to 15 s (12 atoms) on 4 vCPUs, summing to 1.8 min.", "VASP, OFR2 relaxation, 8 runs (spin-polarised): from 9.1 min (6 atoms, 256 k-points, 5 steps) to 73 min (12 atoms, 288 k-points, 6 steps) on 16 vCPUs, summing to 3.9 h.", "VASP, OFR2 relaxation, 2 runs (12 atoms, 120 k-points, spin-polarised): 73 min (7 steps) and 8.0 h (21 steps) on 32 vCPUs (AMD EPYC).", "VASP, OFR2 single point with band energies (12 atoms, 288 k-points, bands at 102 k-points, spin-polarised): 13 min on 16 vCPUs (Intel Xeon).", "Together these used 396 vCPU-hours."]}}